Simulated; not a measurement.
{"series": "Responses to fields and strains: HfO2 with n Sc on cation sites and n H on anion sites, in a cell of 32 formula units, stress-free", "what_changes": "the number n", "about": "These values are gathered from the members' own records, and the series may have further members that aren't given here. A pair of members is compared in the methods that have both. The methods disagree on it if two put it in opposite orders, each by more than any stated margin, and it's otherwise too close to tell if one is within that margin. Signs are counted likewise. A percentage is null where the mean size is within the margin. Agreement between methods doesn't show that they're right.", "quantities": [{"quantity": "the polar phase's mean static permittivity", "methods_and_checks": ["DFT, for one domain at 0 K, from structures that the learned potential PET-MAD proposed. Each functional has its own relaxations. Against measurements, the static permittivity of stress-free cells in r²SCAN+rVV10 had errors of −31 to +145% (8 values) in HfO2 and its alloys and −11 to +27% (6 values) in ZrO2 and its alloys."], "members": [{"member": "n = 0 (Hf32O64)", "r²SCAN+rVV10": 20.9, "r²SCAN": 21.6, "PBEsol": 22.3, "LDA": 21.1, "HSE06": 20.8}, {"member": "n = 1 (Hf31ScO63H)", "r²SCAN+rVV10": 20.8, "r²SCAN": 21.4, "PBEsol": 22.1, "LDA": 20.9, "HSE06": 20.6}, {"member": "n = 2 (Hf30Sc2O62H2)", "r²SCAN+rVV10": 20.6, "r²SCAN": 21.2, "PBEsol": 21.9, "LDA": 20.7, "HSE06": 20.4}], "agreement": {"margin": 0.2, "all methods": {"on_each_member's_sign": {"agree": 3, "disagree": 0}, "on_each_pair's_order": {"agree": 1, "disagree": 0, "too_close_to_tell": 2}}, "r²SCAN against r²SCAN+rVV10": {"on_each_member's_sign": {"agree": 3, "disagree": 0}, "on_each_pair's_order": {"agree": 1, "disagree": 0, "too_close_to_tell": 2}, "mean_difference": 0.633, "mean_absolute_difference_as_percent_of_the_mean_size": 3.0, "mean_absolute_difference_in_changes_between_members_as_percent_of_their_mean_size": null}, "PBEsol against r²SCAN+rVV10": {"on_each_member's_sign": {"agree": 3, "disagree": 0}, "on_each_pair's_order": {"agree": 1, "disagree": 0, "too_close_to_tell": 2}, "mean_difference": 1.33, "mean_absolute_difference_as_percent_of_the_mean_size": 6.4, "mean_absolute_difference_in_changes_between_members_as_percent_of_their_mean_size": null}, "LDA against r²SCAN+rVV10": {"on_each_member's_sign": {"agree": 3, "disagree": 0}, "on_each_pair's_order": {"agree": 1, "disagree": 0, "too_close_to_tell": 2}, "mean_difference": 0.133, "mean_absolute_difference_as_percent_of_the_mean_size": 0.6, "mean_absolute_difference_in_changes_between_members_as_percent_of_their_mean_size": null}, "HSE06 against r²SCAN+rVV10": {"on_each_member's_sign": {"agree": 3, "disagree": 0}, "on_each_pair's_order": {"agree": 1, "disagree": 0, "too_close_to_tell": 2}, "mean_difference": -0.167, "mean_absolute_difference_as_percent_of_the_mean_size": 0.8, "mean_absolute_difference_in_changes_between_members_as_percent_of_their_mean_size": null}}}, {"quantity": "the polar phase's e33, in C/m²", "methods_and_checks": ["DFT, for one domain at 0 K, from structures that the learned potential PET-MAD proposed. Each functional has its own relaxations. Signs are for an axis along the polarisation, as counted from the fluorite structure. This quantity wasn't checked against measurements in HfO2 or ZrO2."], "members": [{"member": "n = 0 (Hf32O64)", "r²SCAN+rVV10": -1.4, "r²SCAN": -1.27, "PBEsol": -1.34, "LDA": -1.47, "HSE06": -1.3}, {"member": "n = 1 (Hf31ScO63H)", "r²SCAN+rVV10": -1.32, "r²SCAN": -1.2, "PBEsol": -1.27, "LDA": -1.4, "HSE06": -1.22}, {"member": "n = 2 (Hf30Sc2O62H2)", "r²SCAN+rVV10": -1.25, "r²SCAN": -1.14, "PBEsol": -1.21, "LDA": -1.34, "HSE06": -1.16}], "agreement": {"margin": 0.015, "all methods": {"on_each_member's_sign": {"agree": 3, "disagree": 0}, "on_each_pair's_order": {"agree": 3, "disagree": 0}}, "r²SCAN against r²SCAN+rVV10": {"on_each_member's_sign": {"agree": 3, "disagree": 0}, "on_each_pair's_order": {"agree": 3, "disagree": 0}, "mean_difference": 0.12, "mean_absolute_difference_as_percent_of_the_mean_size": 9.1, "mean_absolute_difference_in_changes_between_members_as_percent_of_their_mean_size": 13.3}, "PBEsol against r²SCAN+rVV10": {"on_each_member's_sign": {"agree": 3, "disagree": 0}, "on_each_pair's_order": {"agree": 3, "disagree": 0}, "mean_difference": 0.05, "mean_absolute_difference_as_percent_of_the_mean_size": 3.8, "mean_absolute_difference_in_changes_between_members_as_percent_of_their_mean_size": 13.3}, "LDA against r²SCAN+rVV10": {"on_each_member's_sign": {"agree": 3, "disagree": 0}, "on_each_pair's_order": {"agree": 3, "disagree": 0}, "mean_difference": -0.08, "mean_absolute_difference_as_percent_of_the_mean_size": 6.0, "mean_absolute_difference_in_changes_between_members_as_percent_of_their_mean_size": 13.3}, "HSE06 against r²SCAN+rVV10": {"on_each_member's_sign": {"agree": 3, "disagree": 0}, "on_each_pair's_order": {"agree": 3, "disagree": 0}, "mean_difference": 0.0967, "mean_absolute_difference_as_percent_of_the_mean_size": 7.3, "mean_absolute_difference_in_changes_between_members_as_percent_of_their_mean_size": 6.7}}}, {"quantity": "the polar phase's d33 with its plane clamped, in pm/V", "methods_and_checks": ["DFT, for one domain at 0 K, from structures that the learned potential PET-MAD proposed. Each functional has its own relaxations. Signs are for an axis along the polarisation, as counted from the fluorite structure. This quantity wasn't checked against measurements in HfO2 or ZrO2."], "members": [{"member": "n = 0 (Hf32O64)", "r²SCAN+rVV10": -3.42, "r²SCAN": -3.1, "PBEsol": -3.42, "LDA": -3.64, "HSE06": -3.11}, {"member": "n = 1 (Hf31ScO63H)", "r²SCAN+rVV10": -3.26, "r²SCAN": -2.94, "PBEsol": -3.27, "LDA": -3.49, "HSE06": -2.95}, {"member": "n = 2 (Hf30Sc2O62H2)", "r²SCAN+rVV10": -3.11, "r²SCAN": -2.81, "PBEsol": -3.15, "LDA": -3.37, "HSE06": -2.83}], "agreement": {"margin": 0.05, "all methods": {"on_each_member's_sign": {"agree": 3, "disagree": 0}, "on_each_pair's_order": {"agree": 3, "disagree": 0}}, "r²SCAN against r²SCAN+rVV10": {"on_each_member's_sign": {"agree": 3, "disagree": 0}, "on_each_pair's_order": {"agree": 3, "disagree": 0}, "mean_difference": 0.313, "mean_absolute_difference_as_percent_of_the_mean_size": 9.6, "mean_absolute_difference_in_changes_between_members_as_percent_of_their_mean_size": 6.5}, "PBEsol against r²SCAN+rVV10": {"on_each_member's_sign": {"agree": 3, "disagree": 0}, "on_each_pair's_order": {"agree": 3, "disagree": 0}, "mean_difference": -0.0167, "mean_absolute_difference_as_percent_of_the_mean_size": 0.5, "mean_absolute_difference_in_changes_between_members_as_percent_of_their_mean_size": 12.9}, "LDA against r²SCAN+rVV10": {"on_each_member's_sign": {"agree": 3, "disagree": 0}, "on_each_pair's_order": {"agree": 3, "disagree": 0}, "mean_difference": -0.237, "mean_absolute_difference_as_percent_of_the_mean_size": 7.3, "mean_absolute_difference_in_changes_between_members_as_percent_of_their_mean_size": 12.9}, "HSE06 against r²SCAN+rVV10": {"on_each_member's_sign": {"agree": 3, "disagree": 0}, "on_each_pair's_order": {"agree": 3, "disagree": 0}, "mean_difference": 0.3, "mean_absolute_difference_as_percent_of_the_mean_size": 9.2, "mean_absolute_difference_in_changes_between_members_as_percent_of_their_mean_size": 9.7}}}, {"quantity": "the tetragonal phase's mean static permittivity", "methods_and_checks": ["DFT, for one domain at 0 K, from structures that the learned potential PET-MAD proposed. Each functional has its own relaxations. Against measurements, the static permittivity of stress-free cells in r²SCAN+rVV10 had errors of −31 to +145% (8 values) in HfO2 and its alloys and −11 to +27% (6 values) in ZrO2 and its alloys."], "members": [{"member": "n = 0 (Hf32O64)", "r²SCAN+rVV10": 79.6, "r²SCAN": 122.1, "PBEsol": 85.4, "LDA": 56.2, "HSE06": 81.3}, {"member": "n = 1 (Hf31ScO63H)", "r²SCAN+rVV10": 76.5, "r²SCAN": 118.5, "PBEsol": 83.1, "LDA": 54.5, "HSE06": 81.5}, {"member": "n = 2 (Hf30Sc2O62H2)", "note": "Its own record lists a doubt. In r²SCAN+rVV10 the tetragonal cell would deform if it were wholly free, so its permittivity is only that of a held cell. The other methods weren't tested for that.", "PBEsol": 64.4, "LDA": 51.9, "HSE06": 53.6}]}, {"quantity": "the monoclinic phase's mean static permittivity", "methods_and_checks": ["DFT, for one domain at 0 K, from structures that the learned potential PET-MAD proposed. Each functional has its own relaxations. Against measurements, the static permittivity of stress-free cells in r²SCAN+rVV10 had errors of −31 to +145% (8 values) in HfO2 and its alloys and −11 to +27% (6 values) in ZrO2 and its alloys."], "members": [{"member": "n = 0 (Hf32O64)", "r²SCAN+rVV10": 17.3, "r²SCAN": 17.6, "PBEsol": 18.2, "LDA": 17.5, "HSE06": 17.0}, {"member": "n = 1 (Hf31ScO63H)", "r²SCAN+rVV10": 17.1, "r²SCAN": 17.4, "PBEsol": 18.0, "LDA": 17.2, "HSE06": 16.8}, {"member": "n = 2 (Hf30Sc2O62H2)", "r²SCAN+rVV10": 16.9, "r²SCAN": 17.2, "PBEsol": 17.8, "LDA": 17.0, "HSE06": 16.6}], "agreement": {"margin": 0.2, "all methods": {"on_each_member's_sign": {"agree": 3, "disagree": 0}, "on_each_pair's_order": {"agree": 1, "disagree": 0, "too_close_to_tell": 2}}, "r²SCAN against r²SCAN+rVV10": {"on_each_member's_sign": {"agree": 3, "disagree": 0}, "on_each_pair's_order": {"agree": 1, "disagree": 0, "too_close_to_tell": 2}, "mean_difference": 0.3, "mean_absolute_difference_as_percent_of_the_mean_size": 1.8, "mean_absolute_difference_in_changes_between_members_as_percent_of_their_mean_size": 0.0}, "PBEsol against r²SCAN+rVV10": {"on_each_member's_sign": {"agree": 3, "disagree": 0}, "on_each_pair's_order": {"agree": 1, "disagree": 0, "too_close_to_tell": 2}, "mean_difference": 0.9, "mean_absolute_difference_as_percent_of_the_mean_size": 5.3, "mean_absolute_difference_in_changes_between_members_as_percent_of_their_mean_size": 0.0}, "LDA against r²SCAN+rVV10": {"on_each_member's_sign": {"agree": 3, "disagree": 0}, "on_each_pair's_order": {"agree": 1, "disagree": 0, "too_close_to_tell": 2}, "mean_difference": 0.133, "mean_absolute_difference_as_percent_of_the_mean_size": 0.8, "mean_absolute_difference_in_changes_between_members_as_percent_of_their_mean_size": 25.0}, "HSE06 against r²SCAN+rVV10": {"on_each_member's_sign": {"agree": 3, "disagree": 0}, "on_each_pair's_order": {"agree": 1, "disagree": 0, "too_close_to_tell": 2}, "mean_difference": -0.3, "mean_absolute_difference_as_percent_of_the_mean_size": 1.8, "mean_absolute_difference_in_changes_between_members_as_percent_of_their_mean_size": 0.0}}}]}